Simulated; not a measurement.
{"formula": "Al8SiO14", "space_group": "Pmc2_1", "property": "second-order optical susceptibility", "method": {"name": "r²SCAN perturbation theory to third order, for the electrons at low frequency with the ions held", "program": "The DFT code, with our own scripts for the figures over directions", "known_error": "In our tests on 17 crystals with gaps over 1.5 eV in r²SCAN, a main entry was typically 15% from the one measured with infrared light and at worst 3 times it, in NaNO₂, and small entries were far rougher."}, "notes": ["The response has local fields but no excitons, and keeps r²SCAN's own gap, which is about 4.0 eV on its k-mesh, though a mesh can miss the band edges.", "d is half of χ⁽²⁾, in Voigt's notation with x, y and z along a, b and c. Symmetry, and Kleinman's at low frequency, gives the entries that aren't listed, and all change sign in the inverted crystal.", "A powder's d is Kurtz and Perry's root mean square over orientations, which ignores phase matching. The largest d is a size, without its sign.", "Miller's ratio is the powder's d over the cube of the mean linear susceptibility.", "The remaining notes are on the crystal's structure and ground state.", "The gap in r²SCAN is typically 20 to 30% too narrow, by our tests."], "structure": {"cell": {"a": 2.938, "b": 7.688, "c": 22.99}, "sites": [["Al", "2a", 0, -0.003, 0], ["Al", "2a", 0, 0.0632, 0.1306], ["Al", "2a", 0, 0.1047, 0.7964], ["Al", "2a", 0, 0.4414, 0.6987], ["Al", "2a", 0, 0.4845, 0.825], ["Al", "2b", 0.5, 0.2684, 0.5858], ["Al", "2b", 0.5, 0.2302, 0.2442], ["Al", "2b", 0.5, 0.2459, 0.9108], ["Si", "2a", 0, 0.3737, 0.0292], ["O", "2a", 0, 0.1611, 0.8708], ["O", "2a", 0, 0.1587, 0.1964], ["O", "2a", 0, 0.2028, 0.5352], ["O", "2a", 0, 0.1802, 0.0597], ["O", "2a", 0, 0.3202, 0.7657], ["O", "2a", 0, 0.3447, 0.6295], ["O", "2a", 0, 0.3165, 0.2896], ["O", "2a", 0, 0.3426, 0.9605], ["O", "2b", 0.5, 0.0059, 0.2797], ["O", "2b", 0.5, 0.0523, 0.6199], ["O", "2b", 0.5, 0.0488, 0.964], ["O", "2b", 0.5, 0.4492, 0.8653], ["O", "2b", 0.5, 0.4409, 0.2008], ["O", "2b", 0.5, 0.4699, 0.0471]], "relaxed_in": "r²SCAN", "starting_structure": "a calculated one from the Materials Project"}, "values": {"powder_d_pm_per_V": 0.14, "largest_d_with_pump_and_harmonic_polarised_alike_pm_per_V": 0.17, "light_polarised_for_that_d": "at θ = 58° from z and φ = 90° from x", "d_pm_per_V": {"d32": 0.16, "d31": 0.15, "d33": -0.09}, "refractive_indices_for_light_polarised": {"along a": 1.641, "along b": 1.615, "along c": 1.615}, "miller_ratio_pm_per_V": 0.033}, "ground_state": {"method": "r²SCAN", "program": "dft", "energy_above_hull_meV_per_atom": 104, "magnetic_order": "none"}, "run_times": {"this_property": ["r²SCAN DFPT Raman tensors and χ⁽²⁾ with their ground state (46 atoms, 12 k-points, 24-point k-mesh for the density and further k-points of its own for the field's response): 3.2 min on 16 vCPUs (AMD EPYC)."]}}